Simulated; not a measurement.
{"formula": "PbBeSi2O6", "space_group": "C2/c", "property": "relaxed structure and formation energy", "method": {"name": "r²SCAN", "program": "dft", "known_error": "On oxides and halides in our tests, it missed measured formation enthalpies by 0.07 eV per atom and volumes by 1% on average. Its competing phases and elements may have used any of our builds. Put on one zero, their energies agreed within 0.13 meV per atom in nine of ten, but about one magnetic run in fifty ended in another state."}, "notes": ["A learned potential took the relaxation's first steps, and DFT finished it. No distortion of lower symmetry was looked for, except any that an order of spins or orbitals brings, so the crystal may be unstable against one.", "The values with spin–orbit coupling rest on a further run, with no atom moved. All the others leave it out. In our tests on four compounds of Pb, formation energies lay 0.12 eV per atom below measured enthalpies on average without the coupling, and 0.03 below with it.", "The hull is built from a list of measured and predicted phases of these elements, in the same method. Most of those were relaxed by a learned potential and then loosely by DFT, which in a few left the potential's cell as it was.", "Without spin–orbit coupling, which lowers free atoms of Tl, Pb, Bi and Po, the cohesive energy is too high.", "A label such as O1 counts that element's sites, in the structure's order.", "The formation energy is relative to fcc Pb, hcp Be, diamond Si and O₂ molecules.", "Our list of phases has no other structure of this formula, so none was compared.", "The gap in r²SCAN is typically 20 to 30% too narrow, by our tests.", "With spin–orbit coupling a gap in r²SCAN is usually too narrow, so it needn't be nearer the real one than the gap without."], "structure": {"cell": {"a": 9.525, "b": 10.564, "c": 5.356, "beta": 111.39}, "sites": [["Pb", "4e", 0, 0.1744, 0.25], ["Be", "4e", 0, 0.728, 0.25], ["Si", "8f", 0.226, 0.4136, 0.1374], ["O", "8f", 0.0621, 0.3468, 0.0345], ["O", "8f", 0.1397, 0.1869, 0.7361], ["O", "8f", 0.2474, 0.4859, 0.883]], "relaxed_in": "r²SCAN", "before_relaxation": {"source": "a calculated one from the Alexandria database", "space_group": "C2/c", "cell": {"a": 9.717, "b": 10.692, "c": 5.426, "beta": 112.05}, "sites": [["Pb", "4e", 0, 0.1753, 0.25], ["Be", "4e", 0, 0.73, 0.25], ["Si", "8f", 0.2273, 0.4136, 0.1388], ["O", "8f", 0.0651, 0.3455, 0.0334], ["O", "8f", 0.1371, 0.1849, 0.7346], ["O", "8f", 0.2474, 0.4882, 0.8873]]}}, "values": {"formation_energy_eV_per_atom": -2.637, "energy_above_hull_meV_per_atom": 57, "cohesive_energy_eV_per_atom": 5.94, "band_gap_eV": 3.96, "gap_is_direct": false, "least_direct_gap_eV": 4.01, "density_g_per_cm3": 4.88, "volume_Å3_per_atom": 12.54, "magnetic_order": "none", "formation_energy_with_spin_orbit_eV_per_atom": -2.605, "band_gap_with_spin_orbit_eV": 3.71, "least_direct_gap_with_spin_orbit_eV": 3.74, "dimensions_of_bonding": 3, "is_polar": false, "nearest_neighbours_Å": {"Si–O": 1.61, "Be–O": 1.62, "Pb–O": 2.34}, "neighbours": {"Pb": "4 O (2 at 2.34 and 2 at 2.46 Å) [PbO₄, all to one side, with angles of 65, 78, 110 and 174°]", "Be": "4 O (2 at 1.62 and 2 at 1.63 Å) [BeO₄ tetrahedron, angles 104 to 122°]", "Si": "4 O (1 at 1.61, 1 at 1.62 and 2 at 1.64 Å) [SiO₄ tetrahedron, angles 104 to 112°]", "O1": "1 Si at 1.62 Å, 1 Be at 1.62 Å and 1 Pb at 2.34 Å", "O2": "1 Si at 1.61 Å, 1 Be at 1.63 Å and 1 Pb at 2.46 Å", "O3": "2 Si at 1.64 Å (162° apart)"}, "shortest_distances_of_other_pairs_Å": {"Be–Si": 2.81, "Pb–Be": 2.87, "Si–Si": 3.24, "Pb–Si": 3.49}, "lowest_mixture_of_other_formulas": [{"formula": "PbBeSiO4", "space_group": "Cc", "share_of_atoms": 0.7, "formation_energy_eV_per_atom": -2.554, "structure_is_from": "our own calculations"}, {"formula": "SiO2", "space_group": "P3_221", "share_of_atoms": 0.3, "formation_energy_eV_per_atom": -3.021, "structure_is_from": "the Materials Project"}], "energy_above_that_mixture_meV_per_atom": 57}, "notes_on_the_results": {"notes": ["Through its 4 O, Pb shares edges with 2 Be, and corners with 4 Si. Through its 4 O, Be shares edges with 2 Pb, and corners with 4 Si. Through its 4 O, Si shares corners with 2 Pb, 2 Be and 2 Si (Si–O–Si 162°).", "No moments survive from a start with parallel spins.", "The band gap is indirect, from a point near k = (0.41, 0, 0.31) to the zone-boundary point k = (0, 1, 0). The least direct gap lies at the zone-boundary point k = (0, 1, 0). Here k is in the reciprocal axes of the conventional cell."]}, "run_times": {"relaxation_and_ground_state": ["The learned potential PET-MAD, first guess at the structure, which DFT may not use (20 atoms): 13 s on 4 vCPUs (AMD EPYC).", "r²SCAN single point, 2 runs (20 atoms): 8 s (24 k-points) and 23 s (45 k-points, spin-polarised) on 4 vCPUs (Intel Xeon).", "r²SCAN single point (20 atoms, 168 k-points): 16 s on 16 vCPUs (Intel Xeon).", "r²SCAN relaxation (20 atoms, 45 k-points, 6 steps): 16 s on 16 vCPUs (Intel Xeon).", "r²SCAN single point with band energies (20 atoms, 45 k-points, bands at 80 k-points): 21 s on 16 vCPUs (Intel Xeon).", "r²SCAN single point with band energies, 2 runs (20 atoms, 45 k-points): 7 s (bands at 11 k-points) and 13 s (bands at 16 k-points) on 4 vCPUs.", "r²SCAN+SOC single point with band energies, 2 runs (20 atoms, 24 k-points): 11 s (with a search for the band edges over many further k-points) and 15 s (bands at 12 k-points) on 16 vCPUs (Intel Xeon).", "Together these used 25 vCPU-minutes."]}}